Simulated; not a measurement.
{"formula": "Ba5Er2Al2ZrO13", "space_group": "P6_3/mmc", "property": "electronic permittivity and Born charges", "method": {"name": "HSE06 perturbation theory, with the ions held, on the structure from r²SCAN", "program": "our DFT code", "known_error": "In our tests of HSE06 on 19 crystals without moments, the electronic permittivity was typically 2% from the measured one, and at worst 35% too low, but no tested crystal had 4f in the core."}, "notes": ["The indices and the reflectance, at normal incidence, hold well below the gap and above the vibrations, and the polarisability is by Clausius and Mossotti's relation. A single permittivity is a mean over directions, and the single index and the reflectance follow from the mean electronic permittivity. The principal indices are listed lowest first, and the birefringence is their spread.", "Tensors have x along a and y in the plane of a and b, and a Born tensor is that of the atom at its site's listed position, with a row for each direction of the field. An element's sites are numbered in the structure's order.", "The remaining notes are on the crystal's structure and ground state.", "Er is calculated as trivalent, with its 4f electrons held in the core, so their moment and levels are left out. Its PAW file is pslibrary's, regenerated with an added f projector that was set by agreement with VASP.", "The gap in r²SCAN is usually too narrow, but the 4f levels that are left out, above all Pr's and Tb's, can really lie inside a wide gap, and make the real one narrower still."], "caution": "Some of these results are doubtful; see the notes after them.", "values": {"electronic_permittivity": 3.43, "refractive_index": 1.85, "principal_refractive_indices": [1.849, 1.854, 1.854], "birefringence": 0.005, "reflectance_below_the_gap": 0.089, "electronic_polarisability_Å3_per_formula_unit": 40.8, "electronic_permittivity_tensor": [[3.44, 0, 0], [0, 3.44, 0], [0, 0, 3.42]], "born_charges_e": [{"site": "Ba1", "mean": 2.8, "tensor": [[2.13, 0, 0], [0, 2.13, 0], [0, 0, 4.16]]}, {"site": "Ba2", "mean": 2.56, "tensor": [[2.72, 0, 0], [0, 2.72, 0], [0, 0, 2.22]]}, {"site": "Ba3", "mean": 2.61, "tensor": [[2.84, 0, 0], [0, 2.84, 0], [0, 0, 2.15]]}, {"site": "Er", "mean": 3.88, "tensor": [[3.92, 0, 0], [0, 3.92, 0], [0, 0, 3.78]]}, {"site": "Al", "mean": 2.58, "tensor": [[2.43, 0, 0], [0, 2.43, 0], [0, 0, 2.87]]}, {"site": "Zr", "mean": 4.9, "tensor": [[5.07, 0, 0], [0, 5.07, 0], [0, 0, 4.56]]}, {"site": "O1", "mean": -2.11, "tensor": [[-1.49, 0, 0], [0, -1.49, 0], [0, 0, -3.34]]}, {"site": "O2", "mean": -2.53, "tensor": [[-1.94, 0, 0], [0, -3.29, -0.78], [0, -0.66, -2.34]]}, {"site": "O3", "mean": -2.28, "tensor": [[-1.91, 0, 0], [0, -2.7, 0.39], [0, 0.33, -2.23]]}]}, "structure": {"cell": {"a": 5.951, "c": 24.916}, "sites": [["Ba", "2c", "1/3", "2/3", 0.25], ["Ba", "4e", 0, 0, 0.1374], ["Ba", "4f", "1/3", "2/3", 0.5417], ["Er", "4f", "1/3", "2/3", 0.1037], ["Al", "4f", "1/3", "2/3", 0.6808], ["Zr", "2a", 0, 0, 0], ["O", "2d", "1/3", "2/3", 0.75], ["O", "12k", 0.1627, 0.3254, 0.0503], ["O", "12k", 0.4949, 0.9898, 0.658]], "relaxed_in": "r²SCAN", "starting_structure": "a measured one from the Crystallography Open Database"}, "ground_state": {"method": "r²SCAN", "program": "our DFT code", "energy_above_hull_meV_per_atom": 10, "magnetic_order_without_4f_moments": "none"}, "notes_on_the_results": {"notes": ["The structure's stability wasn't tested in HSE06. In r²SCAN a vibration at Γ is imaginary, at 110i cm⁻¹."]}, "run_times": {"this_property": ["Our DFT code, HSE06 single point (46 atoms, 9 k-points): 3.3 min on 16 vCPUs (AMD EPYC).", "Our DFT code, HSE06 DFPT permittivity and Born charges with their ground state (46 atoms, 9 k-points): 8.4 min on 32 vCPUs (AMD EPYC).", "Together these used 5.4 vCPU-hours."]}}